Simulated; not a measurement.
{"formula": "Li2Tl2PuSe4", "space_group": "C2/m", "property": "magnetic ordering temperature, exchange couplings and magnons", "method": {"name": "r²SCAN linear response, with a classical Monte Carlo", "program": "The DFT code and UppASD 6.0.2", "known_error": "Our tests had too few crystals with such spins to give its error."}, "notes": ["These values belong to the calculated collinear order, which may well not be the real one, and another order would have others.", "The spins are turned slightly, with all the electrons free to relax, and the energy is mapped on E = −Σ J e·e over pairs of unit vectors, so a positive J favours parallel spins.", "The response is on a k-mesh of 75 points, with 192 empty bands and a smearing of 0.05 eV.", "The Curie–Weiss temperature is much rougher than an ordering temperature, and can have the wrong sign where couplings compete.", "With the same couplings, quantum spins S would have mean-field and Curie–Weiss temperatures (S + 1)/S times as large as these classical ones.", "The remaining notes are on the crystal's structure and ground state.", "A partly filled 5f shell has several states in r²SCAN, and a calculation can end in one that is up to 0.1 eV per atom above the lowest, with another gap and another ranking of the magnetic orders.", "r²SCAN puts the filled 5f levels of plutonium too high and the empty ones too low, so the real gap may be much wider than r²SCAN's.", "r²SCAN+rVV10 can choose the wrong magnetic order, or give one to a crystal that really has none."], "caution": "Some of these results are doubtful; see the notes after them.", "values": {"neel_temperature_K": null}, "structure": {"cell": {"a": 15.254, "b": 4.227, "c": 7.594, "beta": 111.04}, "sites": [["Li", "4i", 0.3175, 0, 0.0119], ["Tl", "4i", 0.1382, 0, 0.56], ["Pu", "2a", 0, 0, 0], ["Se", "4i", 0.1981, 0, 0.182], ["Se", "4i", 0.4856, 0, 0.2379]], "relaxed_in": "r²SCAN+rVV10", "starting_structure": "a calculated one from the Alexandria database"}, "ground_state": {"method": "r²SCAN+rVV10", "program": "dft", "energy_above_hull_meV_per_atom": 28, "magnetic_order": "antiferromagnetic"}, "notes_on_the_results": {"notes": ["Because of the f moments of Pu, none of the figures below is given as a value.", "In this calculation it is an insulator, with a gap of 0.52 eV. That is judged on a k-mesh, between whose points so narrow a gap may close. Its spins are Pu 4.04 μB, with what they induce around them. Spin–orbit coupling is left out, and the functional describes the f moments of Pu badly, so what follows may be far from the truth.", "The chief couplings in meV, each with the first atom's number of such neighbours and how their spins lie: Pu–Pu +4.96 (2 at 4.23 Å, opposed), −0.59 (2 at 7.59 Å, parallel), +0.65 (2 at 8.45 Å, parallel), +0.57 (2 at 8.69 Å, opposed), +0.25 (2 at 8.69 Å, opposed), −0.25 (2 at 8.87 Å, parallel), −0.12 (2 at 8.87 Å, opposed), −0.44 (2 at 9.92 Å, opposed), +0.05 (2 at 9.92 Å, parallel). They are chosen by strength, number and nearness, and the strongest left out is Pu–Pu −0.28 (2 at 11.36 Å, parallel), −0.17 (2 at 11.36 Å, parallel).", "All of one atom's couplings add up to: Pu −11.2 meV. In such a sum each counts as positive where it favours this order. The model fades them out between 7 and 14 Å, and each sum is of the faded ones, though the chief couplings are given whole. Pairs that the crystal's symmetry relates have different couplings in this order, which no Heisenberg model on a rigid lattice would give. One cause may be that the order strains the cell, so that the pairs' lengths differ from those listed by up to 0.03 Å. The couplings are therefore averaged, and then add up to: Pu −11.6 meV. In the model, parallel spins lie 11 meV per spin below this order, with the structure held.", "Cooled in UppASD, the model ends in another collinear order, 12 meV per spin below this order. In that state the Pu–Pu pairs at 4.23 Å that are opposed in this order have a mean cosine of +1.00, and the Pu–Pu pairs at 8.69 Å that are opposed in this order have a mean cosine of +1.00. That is for the averaged couplings. With those that were calculated, a small turn lowers this order's energy markedly, so a canted state or another order may lie lower.", "In a classical Monte Carlo (UppASD) the cooled state orders at 21 K, against 48 K in mean field. That state isn't the collinear order that was calculated. Couplings from small turns may not hold so far from the calculated order, so they suggest only that turning some spins would lower it. The Curie–Weiss temperature is +38 K for these classical spins.", "In our tests this response put near neighbours' couplings up to about 4 meV too far in favour of the order that it started from. With couplings as weak as these, that can decide whether the order is stable, and raise its temperature and its magnons' energies and speeds.", "The remaining notes are on the crystal's structure and ground state.", "The ground state's moments on plutonium are the spins alone, without the orbital moments that spin–orbit coupling brings. The real moments on plutonium, and their order, may be quite different, or they may vanish.", "In its magnetic order, a distortion strains the crystal by up to 0.3%, which is averaged out in the structure that is given."]}, "run_times": {"this_property": ["r²SCAN single point (18 atoms, 36 k-points, spin-polarised, light settings): 86 s on 16 vCPUs (Intel Xeon).", "r²SCAN single point with exchange couplings (18 atoms, 75 k-points, spin-polarised): 4.9 min on 32 vCPUs (AMD EPYC).", "UppASD, classical Heisenberg Monte Carlo temperature scan with the model's ground state (2 spins and 44 couplings per cell, supercells of some thousands of spins): 21 s on 16 vCPUs (Intel Xeon).", "Together these used 3.1 vCPU-hours."]}}